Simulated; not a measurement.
{"formula": "Zr2TaFe", "space_group": "P4mm", "property": "orbital make-up of the electronic states", "method": {"name": "r²SCAN, with Löwdin's projections of the states", "program": "our DFT code", "known_error": "In our tests on 61 crystals, our DFT code and VASP agreed within 0.05 eV on a centre and 1 point on a share nine times in ten, but another choice of orbitals often changes a share by 10 to 60% of itself, and typically moves a centre by 0.1 eV, or by 0.3 for an early metal's d and 0.7 for a metal's p."}, "notes": ["Our DFT code projects the states on free atoms' orbitals, made orthogonal by Löwdin's method, and our own script averages over energy, so counts and shares are approximate.", "A shell's centre is the mean energy of the middle 80% of its filled states, over all its element's atoms, and its marks are the means around their 10% and 90% points. Its count includes its share of the bonds, so a formally empty shell has one too.", "Energies are from the Fermi level, and states are counted down to −12 eV, or −17 for Zr 4d and Ta 5d. A shell may have gaps between its marks, so its centre is a mean and needn't be a level. Weight in a distant band can pull a mark far out, and the centre too.", "Densities of states are of both spins, and are converged to about 5%, except beside narrow peaks and in dips. Those at the Fermi level are averaged over about 0.1 eV, so beside a steep edge they take in its tail.", "The rest of the states lies in shells that aren't named, such as most elements' outer s, or in no orbital, as between the atoms. Most metals' empty p shells aren't projected on, so their neighbours' counts and shares take in part of that weight.", "These states are calculated without spin–orbit coupling, which would split Ta 5d.", "The remaining notes are on the crystal's structure and ground state.", "r²SCAN puts the magnetic metals Cr, Fe and Co too low in energy beside many of their compounds, so one that has been made can seem unstable, most of all where that element is among its competing phases.", "r²SCAN can give a metal moments that are too large, or that the real one lacks, and can choose the wrong order."], "caution": "The crystal's structure or ground state is in some doubt; see the notes after the results.", "structure": {"cell": {"a": 3.141, "c": 7.55}, "sites": [["Zr", "1a", 0, 0, 0], ["Zr", "1b", 0.5, 0.5, 0.311], ["Ta", "1a", 0, 0, 0.5853], ["Fe", "1b", 0.5, 0.5, 0.766]], "relaxed_in": "r²SCAN", "starting_structure": "a calculated one from the Alexandria database"}, "values": {"filled_shells": {"Zr 4d": {"electrons_per_atom": 3.2, "centre_eV": -1.51, "lower_mark_eV": -3.3, "upper_mark_eV": -0.3}, "Ta 5d": {"electrons_per_atom": 4.0, "centre_eV": -2.17, "lower_mark_eV": -3.9, "upper_mark_eV": -0.5}, "Fe 3d": {"electrons_per_atom": 6.8, "centre_eV": -1.98, "lower_mark_eV": -3.5, "upper_mark_eV": -0.6}}, "states_at_the_fermi_level_per_eV_per_atom": 0.83, "mean_states_per_eV_per_atom_in_ranges_from_the_fermi_level": {"−1.5 to 0 eV": 1.32, "−0.3 to 0 eV": 0.99, "0 to 0.3 eV": 0.73, "0 to 1.5 eV": 0.89}, "shares_at_the_fermi_level_percent": {"Zr 4d": 52, "Ta 5d": 17, "Fe 3d": 15, "the rest": 17}, "states_at_the_fermi_level_per_eV_per_atom_of_its_element": {"Zr 4d": 0.85, "Ta 5d": 0.54, "Fe 3d": 0.5}}, "ground_state": {"method": "r²SCAN", "program": "our DFT code", "energy_above_hull_meV_per_atom": 111, "magnetic_order": "ferromagnetic", "kind_of_order_is_decided_in_this_method": false}, "notes_on_the_results": {"notes": ["Within 1.5 eV of the Fermi level the density of states, per eV and atom and averaged over about 0.1 eV, is highest (1.59) at −0.45 eV. Within 1.5 eV of the Fermi level it is lowest (0.71) at +0.15 eV.", "The remaining notes are on the crystal's structure and ground state.", "The magnetic order is undecided, since the lowest states are too close to rank with confidence."]}, "run_times": {"this_property": ["Our DFT code, r²SCAN single point with density of states (4 atoms, 605 k-points, 3,969-point k-mesh for the density of states, spin-polarised): 89 s on 4 vCPUs (AMD EPYC)."]}}